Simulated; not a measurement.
{"formula": "MgCdSe2", "space_group": "Pmn2_1", "property": "refractive index and optical absorption", "method": {"name": "r²SCAN+rVV10 by independent particles, moved to HSE06's gap, without excitons, local fields, phonons or spin–orbit coupling", "program": "dft", "known_error": "In our tests on 54 crystals with direct gaps over 1.2 eV, it missed the refractive index measured below the gap by 3% on average, while Abbe numbers were about a quarter too high, and absorption near the edge was often only half the measured."}, "notes": ["The onsets share the error of HSE06's gap. In our tests on 150 semiconductors to which it gave 1 to 4 eV, HSE06 missed the measured gap by 0.3 eV on average, and was up to about 1 eV too narrow in ionic ones.", "The remaining notes are on the crystal's structure and ground state.", "The gap in r²SCAN+rVV10 is typically 20 to 30% too narrow, by our tests."], "caution": "Some of these results are doubtful; see the notes after them.", "values": {"refractive_index_at_long_wavelengths": 2.45, "electronic_permittivity": 5.98, "refractive_index_at_589_nm": 2.71, "refractive_index_at_589_nm_by_polarisation": {"along a": 2.59, "along b": 2.91, "along c": 2.63}, "birefringence_at_long_wavelengths": 0.167, "birefringence_at_589_nm": 0.324, "abbe_number": null, "onset_of_direct_absorption_at_1_per_μm_eV": 2.15, "onset_above_band_gap_eV": 0.24, "onset_of_direct_absorption_at_10_per_μm_eV": 3.23, "direct_absorption_at_589_nm_per_μm": 0.57, "efficiency_of_an_ideal_solar_cell_0.5_μm_thick_by_direct_absorption_percent": 18.0}, "structure": {"cell": {"a": 3.899, "b": 8.083, "c": 6.37}, "sites": [["Mg", "2a", 0, 0.098, 0], ["Cd", "2a", 0, 0.3815, 0.3955], ["Se", "2a", 0, 0.1021, 0.5982], ["Se", "2a", 0, 0.6583, 0.6]], "relaxed_in": "r²SCAN+rVV10", "starting_structure": "a calculated one from the Alexandria database"}, "ground_state": {"method": "r²SCAN+rVV10", "program": "dft", "energy_above_hull_meV_per_atom": 80, "magnetic_order": "none"}, "notes_on_the_results": {"notes": ["Every transition is moved up by 0.41 eV, which makes the least direct gap 1.92 eV, as in HSE06. That is also its band gap, to within 0.02 eV.", "The transition across r²SCAN+rVV10's least direct gap, at Γ, is allowed: its Kane energy 2|p|²/m is 1.08 eV, as a mean over polarisations (3.2 along a, 0.00 along b and 0.00 along c).", "Some polarisation reaches 1 per μm at 2.06 eV, and at 2.25 eV all of them do, a spread of 0.19 eV. By axis, it is first reached at 2.06 eV along a, 2.12 eV along b and 2.25 eV along c.", "Up to 9 eV, the mean ε₂, smoothed by 0.1 eV, has peaks of 9.0 at 5.9 eV and 7.6 at 7.2 eV.", "Light of 589 nm lies above the direct gap, so the index there is the real part of a complex one, which we haven't tested and which can change fast with the wavelength. The mean index rises by 0.1489 from 656 to 486 nm, for an Abbe number of 11.5, which doesn't count, since the crystal absorbs at or near those wavelengths.", "Sunlight (AM1.5G) offers 16.8 mA/cm² above the band gap of 1.91 eV, of which a film 500 nm thick on a mirror, with no reflection at its front, absorbs 12.3. With only the radiative loss of a perfect absorber with that gap, a film's efficiency would be 18.0%.", "The remaining notes are on the crystal's structure and ground state.", "The crystal's relaxation began in space group P2_1 with 8 atoms in the primitive cell, and ended within 0.03 Å of the higher symmetry of space group Pmn2_1.", "Another structure of this formula, one built by analogy in space group P-4m2, lies 66 meV per atom below the crystal."]}, "run_times": {"this_property": ["HSE06 single point with band energies (8 atoms, 84 k-points, bands at 3 k-points): 27 s on 16 vCPUs (AMD EPYC).", "r²SCAN+rVV10 single point with independent-particle optics (8 atoms, 90 k-points, 45-point k-mesh for the optics, 100 bands, k·p interpolation between the k-points): 43 s on 4 vCPUs (AMD EPYC).", "r²SCAN+rVV10 single point with independent-particle optics (8 atoms, 90 k-points, 1 k-point for the optics, 15 empty bands): 29 s on 4 vCPUs (AMD EPYC).", "Together these used 12 vCPU-minutes."]}}